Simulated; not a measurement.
{"subject": "Diffusion of one Rh adatom on one layer of pseudomorphic Rh on Cu(111)", "series": ["Adatoms on one layer of pseudomorphic Rh on Cu(111), in which the adatom changes", "Rh adatoms on Cu(111), with a pseudomorphic cap beneath them, in which the cap changes"], "substrate": "The cell has Cu₄₈Rh₁₆ and one adatom, in 10.08 × 10.08 Å at 60°, and is 21.7 Å high. It was cut from the fcc crystal (a = 3.564 Å in PBEsol), with close-packed rows along x, and its lowest 32 atoms are held. The added element's arrangement is a chosen model, begun on the sites that continue the metal's own stacking, and wasn't compared with others, such as mixed, clustered or misfitted ones. The clean slab was relaxed in each semilocal method, also from one random shake, which found nothing lower by over 0.02 eV. No other reconstruction was tried, whatever the real face does.", "method": {"PBEsol": "Plane-wave PAW in the DFT code, with a cutoff of 420 eV (the middle of a smooth one), 3 × 3 k-points centred on Γ, Gaussian smearing of 0.15 eV extrapolated to zero, and a dipole correction. Sites and saddles were run without spin, unless a test of each found a lower magnetic state. Each site and saddle is converged to 0.03 eV/Å on DFT's own forces, and each saddle's DFT curvature along its path is negative or nearly zero, unless a doubt says otherwise. Forces had an SCF tolerance of 1e-6 eV an atom, which is looser than the default. Each energy had the default, and the program's search for lower electronic states. In a magnetic slab that search keeps the order of the slab's moments.", "r²SCAN+rVV10": "Converged in the same way at its own lattice constant (-0.1%), with a cutoff of 450 eV. PBEsol's points didn't give its barriers, so it had a search of its own, from those paths.", "RPBE": "Converged in the same way at its own lattice constant (+3.1%), with a cutoff of 420 eV. Its points began at PBEsol's, and it had no search of its own for other sites or paths.", "search": "The learned potential PET-MAD-S v1.6.0, corrected to this case's 20 PBEsol points, proposed the structures. From 6 unlike places it found 3 sites and traced 2 paths between sites, and 6 exchanges with one surface atom, of which DFT followed the lowest if it came within about 0.6 eV of the hops. Every energy here is DFT's, but which sites a saddle joins, and the stability of each point in other directions, rest on that corrected potential. An exchange that DFT didn't follow can still end far below the adatom's lowest site.", "left_out": "The energies have no zero-point or thermal part, and no spin–orbit coupling. The cell is neutral, and the surface has no defects but those named."}, "known_errors": ["No measurement on a strained, capped, alloyed or partly covered metal was compared. Against 87 measured barriers on flat faces, mostly of metals, r²SCAN+rVV10's median error is 26% (0.08 eV), more often too high than too low, which misses our mark of 20%. Between cases that share an adatom or a substrate and differ by over 0.1 eV, it has the right order in 169 of 186 pairs, with a mean error of 47% of the mean difference. The measurements have errors too, and those of different laboratories sometimes differ severalfold. On the 67 that all three have, the median errors are 25% in r²SCAN+rVV10, 26% in PBEsol and 19% in RPBE.", "Against 26 measured adsorption energies of metal atoms, nearly all on metals, r²SCAN+rVV10's median error is 26% (0.53 eV; always guessing the measured median gives 15%), and it binds too strongly in 21. That misses our mark of 10%.", "A harder search from other starts, begun on another potential, was made for 24 random cases of this sort. It changed none of 31 barriers by over 0.03 eV, and 2 more had a value in only one of the searches. Rearranged structures are only met by chance, and it met one over 0.1 eV below the usual search's lowest in 1 of those cases. In one its lowest site was 1.6 eV (20%) higher.", "In 15 random cases on flat metals, two more layers with a finer k-mesh and more vacuum changed barriers by a mean of 0.01 eV (2% of their mean size) and at most 0.03 eV, and adsorption energies by a mean of 0.04 eV (1% or less of their mean size) and at most 0.14 eV. In 1 case the larger cell gave no barrier. In one more the two cells' lowest sites were unlike structures, 2.8 eV apart.", "In 11 random cases on flat metals, a wider cell changed barriers by a mean of 0.01 eV (3% of their mean size) and at most 0.07 eV, and adsorption energies by a mean of 0.04 eV (1% of their mean size) and at most 0.11 eV. In one more the two cells' lowest sites were unlike structures, 1.1 eV apart."], "meanings": "An adsorption energy is from the clean slab and the free atom, and is negative where the atom binds. A barrier for hopping is the highest saddle on the lowest route that was found from the adatom's lowest site to a copy of it, less that site's energy. A structure counts as rearranged, and not as a site, if an atom of the slab has left its place, or if the adatom lies over 2 Å below where it would touch the slab from above (by covalent radii).", "doubts": ["Some of these results are doubtful; see the notes after them."], "energies_eV": {"barrier for hopping, in the easiest direction": {"PBEsol": 0.079, "r²SCAN+rVV10": 0.094, "RPBE": 0.134}, "adsorption energy": {"PBEsol": -4.794, "r²SCAN+rVV10": -3.972, "RPBE": -3.587}}, "agreement_between_methods": ["The barrier for hopping spans 0.055 eV among these 3 methods, or 54% of their mean size.", "The adsorption energy spans 1.207 eV among these 3 methods, or 29% of their mean size.", "They agree on the sign of each energy that more than one of them gives."], "rates_per_second": {"about": "At 25, 100, 250 and 400 °C, for crossing one copy of that saddle from the site that its barrier counts from, by transition-state theory with no tunnelling or recrossing. The prefactors haven't been checked against measurements, and an error of 0.1 eV in a barrier changes a rate 49-fold at 25 °C and 5.6-fold at 400 °C.", "hopping, in the easiest direction": {"prefactor": "6.2e12, 7.8e12, 1.1e13, 1.4e13 (assumed to be kT/h, so these rates may be tenfold off or more)", "note": "The barrier is under 3 kT from 100 °C in PBEsol and r²SCAN+rVV10, and from 250 °C in RPBE. The motion is then no longer by separate hops, and the rate is only a scale.", "PBEsol": "2.9e11, 6.7e11, 1.9e12, 3.6e12", "r²SCAN+rVV10": "1.6e11, 4.2e11, 1.4e12, 2.8e12", "RPBE": "3.4e10, 1.2e11, 5.6e11, 1.4e12", "fastest_over_slowest": "8.5, 5.5, 3.4, 2.6"}}, "routes_in_PBEsol": {"barrier for hopping, in the easiest direction": "Routes of this height span the whole plane. On the corrected potential one of them has 4 moves, of 0.7, 0.7, 0.7 and 0.7 Å, and advances by (-1.3, -2.2) Å."}, "sites_and_saddles_in_PBEsol": {"lowest site": {"place": "an hcp hollow (above an atom of the second layer)", "nearest_neighbours_A": "3 Rh at 2.41", "height_over_the_clean_slab's_outermost_atom_A": 2.06, "most_displaced_atom_of_the_slab": "Rh, by 0.20 Å", "adatom's_Bader_charge_e": 0.08, "adatom's_Hirshfeld_moment_muB": 0.0, "change_in_the_work_function_eV": -0.68, "atoms_around_the_adatom_A": "Rh 0.00 0.00 0.00; Rh 1.32 0.76 -1.87; Rh -1.32 0.76 -1.87; Rh 0.00 -1.52 -1.87; Rh 0.00 2.91 -2.13; Rh 2.52 -1.45 -2.13; Rh -2.52 -1.45 -2.13; Cu 0.00 0.00 -4.09"}, "saddle of the hop": {"energy_over_the_lowest_site_eV": 0.079, "place": "0.4 Å from an fcc hollow (above no atom of the second layer)", "nearest_neighbours_A": "2 Rh at 2.41, 1 Rh at 2.48", "height_over_the_clean_slab's_outermost_atom_A": 1.98, "most_displaced_atom_of_the_slab": "Rh, by 0.32 Å", "adatom's_Bader_charge_e": 0.07, "adatom's_Hirshfeld_moment_muB": 0.0, "change_in_the_work_function_eV": -0.62, "adatom's_rough_share_of_the_motion_along_the_path": 0.44, "atoms_around_the_adatom_A": "Rh 0.00 0.00 0.00; Rh 0.98 -0.95 -1.99; Rh -0.34 1.32 -1.99; Rh -1.60 -0.92 -1.66; Rh 2.20 1.27 -1.76; Rh -0.32 -3.11 -1.98; Rh -2.85 1.28 -1.98; Rh 3.47 -0.91 -2.01; Rh 0.94 3.46 -2.01"}, "other site 1": {"energy_over_the_lowest_site_eV": -0.002, "place": "a bridge", "nearest_neighbours_A": "2 Rh at 2.41, 1 Rh at 2.60, 1 Rh at 2.62", "height_over_the_clean_slab's_outermost_atom_A": 1.95, "most_displaced_atom_of_the_slab": "Rh, by 0.49 Å", "adatom's_Bader_charge_e": 0.05, "adatom's_Hirshfeld_moment_muB": 0.0, "change_in_the_work_function_eV": -0.52, "atoms_around_the_adatom_A": "Rh 0.00 0.00 0.00; Rh 0.64 -1.15 -2.02; Rh -0.67 1.13 -2.02; Rh 1.86 1.08 -1.46; Rh -1.89 -1.09 -1.45; Rh 3.13 -1.10 -1.97; Rh 0.61 3.26 -1.97; Rh -0.66 -3.29 -1.95; Rh -3.18 1.08 -1.95; Cu 0.64 0.37 -4.09"}}, "in_the_other_searches": {"r²SCAN+rVV10": {"lowest site": {"place": "a bridge", "nearest_neighbours_A": "2 Rh at 2.44, 1 Rh at 2.57, 1 Rh at 2.58", "size_of_the_adatom's_moment_muB": 0.3}, "saddle of the easiest hop": {"place": "0.4 Å from a bridge", "nearest_neighbours_A": "2 Rh at 2.45, 1 Rh at 2.47", "size_of_the_adatom's_moment_muB": 0.92}}}, "clean_surface": {"work_function_eV": {"PBEsol": 5.51, "r²SCAN+rVV10": 5.47, "RPBE": 5.22}, "top_layer's_d_band_centre_from_the_Fermi_level_eV": {"PBEsol": {"Rh": -1.93}}, "largest_Hirshfeld_moment_of_an_atom_muB": {"PBEsol": 0.0, "r²SCAN+rVV10": 0.46, "RPBE": 0.0}}, "free_atom": {"moment_muB": {"PBEsol": 3.0, "r²SCAN+rVV10": 3.0, "RPBE": 3.0}}, "notes_on_the_results": {"doubts": ["For the saddle of the hop, the program warned in RPBE that it couldn't rule out a lower magnetic state.", "The clean slab is magnetic in r²SCAN+rVV10 (up to 0.46 μB on an atom), but not in PBEsol and RPBE. That magnetism may be an error of the functional, which its values then carry."]}, "run_times": ["r²SCAN+rVV10 relaxation of a bulk metal in the DFT code (1 atoms): 8 s on 8 vCPUs (AMD EPYC).", "r²SCAN+rVV10 relaxation of a clean slab (64 atoms): 806 s on 16 vCPUs (AMD EPYC).", "PBEsol relaxation of a bulk metal in the DFT code (1 atoms): 7 s on 8 vCPUs (AMD EPYC).", "PBEsol relaxation of a clean slab, 2 runs (64 atoms): 29 to 191 s each on 16 vCPUs (AMD EPYC).", "search for sites and paths on the learned potential PET-MAD-S v1.6.0 (65 atoms): 510 s on 8 vCPUs (AMD EPYC).", "PBEsol single points that steer the search in the DFT code, 4 runs (65 atoms): 99 to 294 s each on 16 vCPUs (AMD EPYC, Intel Xeon).", "search for sites and paths on the learned potential PET-MAD-S v1.6.0, corrected to the DFT points so far, 6 runs (65 atoms): 110 to 826 s each on 8 vCPUs (AMD EPYC, Intel Xeon).", "PBEsol points that settle a minimum, and its search for lower states, in the DFT code, 2 runs (65 atoms): 284 to 329 s each on 16 vCPUs (Intel Xeon).", "PBEsol points that settle a saddle, and its search for lower states, in the DFT code, 2 runs (65 atoms): 235 to 331 s each on 16 vCPUs (AMD EPYC).", "PBEsol single point of a clean slab, with the search for lower states, in the DFT code (64 atoms): 208 s on 16 vCPUs (AMD EPYC).", "PBEsol states of a free atom in the DFT code (1 atoms): 15 s on 8 vCPUs (AMD EPYC).", "r²SCAN+rVV10 single point of a clean slab, with the search for lower states, in the DFT code (64 atoms): 290 s on 16 vCPUs (AMD EPYC).", "r²SCAN+rVV10 states of a free atom in the DFT code (1 atoms): 35 s on 8 vCPUs (AMD EPYC).", "r²SCAN+rVV10 points that settle a saddle, and its search for lower states, in the DFT code, 3 runs (65 atoms): 764 to 2,467 s each on 16 vCPUs (AMD EPYC, Intel Xeon).", "r²SCAN+rVV10 points that settle a minimum, and its search for lower states, in the DFT code, 3 runs (65 atoms): 873 to 1,077 s each on 16 vCPUs (AMD EPYC, Intel Xeon).", "r²SCAN+rVV10 single points that steer the search in the DFT code (65 atoms): 829 s on 16 vCPUs (AMD EPYC).", "RPBE relaxation of a bulk metal in the DFT code (1 atoms): 6 s on 8 vCPUs (AMD EPYC).", "RPBE relaxation of a clean slab, 2 runs (64 atoms): 44 to 376 s each on 16 vCPUs (AMD EPYC).", "RPBE single point of a clean slab, with the search for lower states, in the DFT code (64 atoms): 504 s on 16 vCPUs (AMD EPYC).", "RPBE states of a free atom in the DFT code (1 atoms): 13 s on 8 vCPUs (AMD EPYC).", "RPBE points that settle a saddle, and its search for lower states, in the DFT code, 2 runs (65 atoms): 608 to 751 s each on 16 vCPUs (AMD EPYC).", "RPBE points that settle a minimum, and its search for lower states, in the DFT code, 2 runs (65 atoms): 217 to 991 s each on 16 vCPUs (AMD EPYC, Intel Xeon)."]}